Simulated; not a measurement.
{"formula": "CaMn2Si4O12", "space_group": "P1", "property": "Bader charges", "method": {"name": "r²SCAN+U (U = 1.7 eV on Mn), with Bader's analysis of the density", "program": "our DFT code", "known_error": "In our tests on over 100 crystals, our DFT code's and VASP's mean charges of an element differed by 0.01 e in the median, and by about 0.3 e at most, in perchlorates, where our DFT code's match a calculation with all the electrons."}, "notes": ["Sites are numbered by element in the order of the structure's list, and are given only where an element's atoms differ by 0.05 e or more.", "A Bader charge is not an oxidation state: in a salt it's usually smaller, and in an alloy it also counts how the atoms share the space.", "Our own script averages the atoms' charges, and gives any maximum of the density on a bond between two like atoms of a non-metal or metalloid to those atoms.", "The remaining notes are on the crystal's structure and ground state.", "In our tests on oxides, the gap in r²SCAN with a U missed measured ones by 0.5 eV on average, and was about as often too wide as too narrow.", "r²SCAN+U can choose the wrong magnetic order, or give one to a crystal that really has none.", "With a U, an order of the d orbitals can distort a crystal far more than it really does."], "values": {"mean_charges_e": {"Ca": 1.63, "Mn": 1.92, "Si": 3.33, "O": -1.57}, "charges_of_unlike_sites_e": {"O1": -1.68, "O2": -1.68, "O3": -1.68, "O4": -1.68, "O5": -1.58, "O6": -1.59, "O7": -1.57, "O8": -1.56, "O9": -1.68, "O10": -1.68, "O11": -1.68, "O12": -1.68, "O13": -1.46, "O14": -1.47, "O15": -1.5, "O16": -1.51, "O17": -1.47, "O18": -1.48, "O19": -1.45, "O20": -1.44, "O21": -1.53, "O22": -1.52, "O23": -1.5, "O24": -1.5}, "mean_basin_volumes_Å3": {"Ca": 11.4, "Mn": 7.9, "Si": 2.8, "O": 14.7}}, "structure": {"cell": {"a": 6.763, "b": 7.333, "c": 9.179, "alpha": 102.04, "beta": 101.83, "gamma": 95.33}, "sites": [["Ca", "1a", 0, 0, 0], ["Ca", "1a", 0.002, 0.4996, 0.4997], ["Mn", "1a", 0.5767, 0.2062, 0.7963], ["Mn", "1a", 0.5775, 0.7065, 0.2982], ["Mn", "1a", 0.7794, 0.3522, 0.1401], ["Mn", "1a", 0.7804, 0.8522, 0.6395], ["Si", "1a", 0.0735, 0.737, 0.2396], ["Si", "1a", 0.0749, 0.2375, 0.7405], ["Si", "1a", 0.3101, 0.3167, 0.2074], ["Si", "1a", 0.3111, 0.8163, 0.7081], ["Si", "1a", 0.4882, 0.9674, 0.0495], ["Si", "1a", 0.4885, 0.4673, 0.5479], ["Si", "1a", 0.8925, 0.5745, 0.8908], ["Si", "1a", 0.8939, 0.075, 0.3923], ["O", "1a", 0.0184, 0.9544, 0.2806], ["O", "1a", 0.0201, 0.4551, 0.7808], ["O", "1a", 0.0443, 0.6987, 0.0522], ["O", "1a", 0.0473, 0.1983, 0.5532], ["O", "1a", 0.0793, 0.3118, 0.1182], ["O", "1a", 0.0804, 0.811, 0.619], ["O", "1a", 0.292, 0.7185, 0.3291], ["O", "1a", 0.2939, 0.2191, 0.8299], ["O", "1a", 0.3213, 0.3564, 0.3919], ["O", "1a", 0.3232, 0.8557, 0.8926], ["O", "1a", 0.3528, 0.0969, 0.1467], ["O", "1a", 0.355, 0.597, 0.6468], ["O", "1a", 0.4943, 0.9548, 0.6796], ["O", "1a", 0.4947, 0.4539, 0.1796], ["O", "1a", 0.5986, 0.8266, 0.137], ["O", "1a", 0.6016, 0.3273, 0.6342], ["O", "1a", 0.6584, 0.6105, 0.501], ["O", "1a", 0.6598, 0.1097, 0.0039], ["O", "1a", 0.7305, 0.4328, 0.9403], ["O", "1a", 0.7325, 0.9331, 0.4427], ["O", "1a", 0.8039, 0.2385, 0.3166], ["O", "1a", 0.8036, 0.7386, 0.8144], ["O", "1a", 0.8913, 0.5957, 0.2711], ["O", "1a", 0.8919, 0.097, 0.7719]], "relaxed_in": "r²SCAN+U (U = 1.7 eV on Mn)", "starting_structure": "a calculated one from the Alexandria database"}, "ground_state": {"method": "r²SCAN+U", "program": "our DFT code", "energy_above_hull_meV_per_atom": 51, "magnetic_order": "antiferromagnetic"}, "notes_on_the_results": {"notes": ["The remaining notes are on the crystal's structure and ground state.", "The crystal's relaxation began in space group C2 with 19 atoms in the primitive cell, and didn't keep that symmetry."]}, "run_times": {"this_property": ["Our DFT code, r²SCAN+U single point with Bader charges (76 atoms, 64 k-points, spin-polarised): 19 min on 16 vCPUs (AMD EPYC)."]}}